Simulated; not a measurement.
{"formula": "K2Pt(NO2)4Br2", "space_group": "P2_1/c", "property": "refractive index and optical absorption", "method": {"name": "r²SCAN by independent particles, moved to HSE06's gap, without excitons, local fields, phonons or spin–orbit coupling", "program": "dft", "known_error": "In our tests on 54 crystals with direct gaps over 1.2 eV, it missed the refractive index measured below the gap by 3% on average, while Abbe numbers were about a quarter too high, and absorption near the edge was often only half the measured."}, "notes": ["If p, d or f levels of Pt form a band edge, spin–orbit coupling mixes them, which can brighten a weak or forbidden transition, though not one that parity forbids.", "If this gap lies between the filled and the empty d levels of Pt, excitations within that shell can absorb light far below it.", "The onsets share the error of HSE06's gap. We have no test on such crystals, and in our tests on nine compounds of Pd, Pt or Ir without moments, none an oxide, fluoride or chloride, HSE06 missed the measured gap by 0.3 eV on average, either way.", "The remaining notes are on the crystal's structure and ground state.", "In our tests on compounds of Rh, Ir, Pd, Pt or Au with oxygen or a halogen, the gap in r²SCAN was typically 30 to 50% narrower than HSE06's, which may itself be too wide."], "values": {"refractive_index_at_long_wavelengths": 1.92, "electronic_permittivity": 3.69, "refractive_index_at_589_nm": 2.02, "refractive_index_at_589_nm_by_polarisation": {"along b": 1.96, "along c": 1.97, "perpendicular to the bc plane": 2.13}, "birefringence_at_long_wavelengths": 0.171, "birefringence_at_589_nm": 0.169, "abbe_number": 11, "onset_of_direct_absorption_at_1_per_μm_eV": 3.26, "onset_above_band_gap_eV": 0.16, "onset_of_direct_absorption_at_10_per_μm_eV": 3.37, "direct_absorption_at_589_nm_per_μm": 0, "efficiency_of_an_ideal_solar_cell_0.5_μm_thick_by_direct_absorption_percent": 2.3}, "measured": ["Measured on K2Pt(NO2)4Br2 (phase not stated): refractive index 1.811 (single crystal, least principal value, isomer with Br trans to NO2).", "Measured on K2Pt(NO2)4Br2 (phase not stated): refractive index 1.906 (single crystal, greatest principal value, isomer with Br trans to NO2)."], "structure": {"cell": {"a": 7.34, "b": 9.383, "c": 9.502, "beta": 118.53}, "sites": [["K", "4e", 0.322, 0.0365, 0.654], ["Pt", "2a", 0, 0, 0], ["N", "4e", 0.1161, 0.0332, 0.2466], ["N", "4e", 0.1517, 0.6965, 0.5339], ["Br", "4e", 0.2996, 0.1275, 0.0055], ["O", "4e", 0.0045, 0.5737, 0.2071], ["O", "4e", 0.055, 0.7051, 0.9451], ["O", "4e", 0.3, 0.0131, 0.3392], ["O", "4e", 0.331, 0.7102, 0.64]], "relaxed_in": "r²SCAN", "starting_structure": "a calculated one from the Materials Cloud three-dimensional crystals database, as copied in the data set Massive Atomic Diversity"}, "ground_state": {"method": "r²SCAN", "program": "dft", "energy_above_hull_meV_per_atom": 21, "magnetic_order": "none"}, "notes_on_the_results": {"notes": ["Every transition is moved up by 0.96 eV, which makes the least direct gap 3.26 eV, as in HSE06. The band gap in HSE06 is 3.11 eV, and without phonons nothing is absorbed between the two.", "The transition across r²SCAN's least direct gap, at Γ, is weak: its Kane energy 2|p|²/m is 0.23 eV, as a mean over polarisations. The first transition at that point whose mean Kane energy is 1 eV or more lies 1.09 eV higher.", "The polarisations' onsets lie close together: their spread, from where one reaches 1 per μm to where all do, is 0.07 eV.", "Up to 10 eV, the mean ε₂, smoothed, has 5 peaks, of which the lowest in energy and the most prominent are 2.2 at 3.5 eV, 6.6 at 4.6 eV, 5.1 at 5.6 eV and 3.1 at 6.8 eV.", "Sunlight (AM1.5G) offers 1.3 mA/cm² above the band gap of 3.11 eV, of which a film 500 nm thick on a mirror, with no reflection at its front, absorbs 0.9 by direct transitions. With only the radiative loss of a perfect absorber with that gap, a film's efficiency would be 2.3%."]}, "run_times": {"this_property": ["HSE06 single point with band energies (34 atoms, 20 k-points, bands at 6 k-points): 48 s on 32 vCPUs (AMD EPYC).", "r²SCAN single point with independent-particle optics, 2 runs (34 atoms, 36 k-points): 46 s (1 k-point for the optics, 61 empty bands) and 4.3 min (126 empty bands) on 16 vCPUs.", "Together these used 1.8 vCPU-hours."]}}